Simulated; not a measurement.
{"formula": "Zn2Al5", "space_group": "C2/c", "property": "orbital make-up of the electronic states", "method": {"name": "r²SCAN, with Löwdin's projections of the states", "program": "our DFT code", "known_error": "In our tests on 61 crystals, our DFT code and VASP agreed within 0.05 eV on a centre and 1 point on a share nine times in ten, but another choice of orbitals often changes a share by 10 to 60% of itself, and typically moves a centre by 0.1 eV, or by 0.3 for an early metal's d and 0.7 for a metal's p."}, "notes": ["Our DFT code projects the states on free atoms' orbitals, made orthogonal by Löwdin's method, and our own script averages over energy, so counts and shares are approximate.", "A shell's centre is the mean energy of the middle 80% of its filled states, over all its element's atoms, and its marks are the means around their 10% and 90% points. Its count includes its share of the bonds, so a formally empty shell has one too.", "In our tests against measurement (in arXiv:1505.05245 and arXiv:2007.11150), r²SCAN put the d states of Zn and Cd 1.6 to 3.2 eV too high.", "Energies are from the Fermi level, and states are counted down to −17 eV. A shell may have gaps between its marks, so its centre is a mean and needn't be a level. Weight in a distant band can pull a mark far out, and the centre too.", "Densities of states are of both spins, and are converged to about 5%, except beside narrow peaks and in dips. Those at the Fermi level are averaged over about 0.1 eV, so beside a steep edge they take in its tail."], "caution": "Some of these results are doubtful; see the notes after them.", "values": {"filled_shells": {"Zn 3d": {"electrons_per_atom": 9.9, "centre_eV": -7.94, "lower_mark_eV": -8.3, "upper_mark_eV": -7.5}, "Al 3p": {"electrons_per_atom": 2.3, "centre_eV": -4.44, "lower_mark_eV": -8.9, "upper_mark_eV": -0.9}}, "states_at_the_fermi_level_per_eV_per_atom": 0.36, "mean_states_per_eV_per_atom_in_ranges_from_the_fermi_level": {"−1.5 to 0 eV": 0.32, "−0.3 to 0 eV": 0.33, "0 to 0.3 eV": 0.35, "0 to 1.5 eV": 0.37}, "shares_at_the_fermi_level_percent": {"Al 3p": 55, "Zn 3d": 1, "the rest": 44}, "states_at_the_fermi_level_per_eV_per_atom_of_its_element": {"Zn 3d": 0.015, "Al 3p": 0.28}}, "structure": {"cell": {"a": 11.098, "b": 4.766, "c": 8.456, "beta": 92.82}, "sites": [["Zn", "8f", 0.0698, 0.1227, 0.3916], ["Al", "4e", 0, 0.6192, 0.25], ["Al", "8f", 0.1396, 0.3679, 0.0309], ["Al", "8f", 0.2154, 0.1351, 0.6793]], "relaxed_in": "r²SCAN", "starting_structure": "a calculated one from the Alexandria database"}, "ground_state": {"method": "r²SCAN", "program": "our DFT code", "energy_above_hull_meV_per_atom": 81, "magnetic_order": "none"}, "notes_on_the_results": {"notes": ["Within 1.5 eV of the Fermi level the density of states, per eV and atom and averaged over about 0.1 eV, is highest (0.38) at +1.20 eV. Within 1.5 eV of the Fermi level it is lowest (0.30) at −0.35 eV.", "The rest of the states lies in shells that aren't named, such as most elements' outer s, or in no orbital, as between the atoms. At the Fermi level it is so large that the named shells are a poor description. Most metals' empty p shells aren't projected on, so their neighbours' counts and shares take in part of that weight."]}, "run_times": {"this_property": ["Our DFT code, r²SCAN single point with density of states (14 atoms, 320 k-points, 1,800-point k-mesh for the density of states): 42 s on 16 vCPUs (AMD EPYC)."]}}